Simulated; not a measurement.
{"material": "amorphous SiO₂/largely crystalline HfO₂ with an oxide layer of 75% Sn and 25% Nb", "family": "dipole layers between amorphous silica and largely crystalline hafnia", "design": {"dopant": "Sn", "codopant": "Nb", "share": 25}, "added_cations_1e14_per_cm2": {"Nb": 1.81, "Sn": 5.44}, "method": "Learned potentials made this structure. NEP89 quenched the two films, and PET-MAD relaxed them, and then, with every mass set to 25 u, melted the middle of the stack at 5000 K, held it at 3200 K for 4.5 ps, cooled it to 1400 K in 9 ps and then to 100 K, and relaxed it. r²SCAN at 500 eV (PAW, Γ point, dipole correction) then relaxed it for up to 12 steps, towards 0.12 eV/Å. Atoms tagged 0 stayed where the potentials put them, and those tagged 2 moved as one body. The undoped stacks' and crystalline oxides' values were calculated beforehand in the DFT code, with the same PAW files. A threshold shift is the vacuum step of a blank, which is the same stack with a layer of HfO₂, less this stack's.", "check_against_measurements": "This method missed its check: for six elements, differences between mean shifts were 0.32 V off, where 0.25 was allowed and predicting no change gives 0.44. That supports a large change's direction, and not its size. The other quantities are unchecked. No measured shift was compared for Nb. No measured shift was compared for Sn.", "limits": "There is no silicon channel, gate metal or fixed charge, and the layer was put at the interface by hand. The potentials have no explicit long-range electrostatics. PET-MAD's energies favour large dipoles more than r²SCAN's do, so it probably exaggerates differences between layers. The slab's free faces can set its gap. The melt's height is fixed by an assumed volume for each oxide, which the added thickness mostly repeats.", "note": "This is one small glass. Its step scatters from glass to glass by 0.6 to 1.2 V, depending on the layer, so only the mean of many is a prediction. A state's shares are as the DFT code divides it among the atoms, and another division would give other shares.", "zero_of_the_shifts": "The blank only adds HfO₂ to HfO₂, which should shift nothing, yet its vacuum step lies 0.26 ± 0.05 V from that of the stack with no layer, for an unknown cause. So the zero of these shifts is unsure by about that much, and those from the blank were mostly more negative than the measured ones. This layer's mean shift is negative from the blank and positive from the stack with no layer, so the calculation doesn't show which way it moves a threshold.", "threshold_shift_of_all_cells_V": {"mean": -0.129, "standard_error": 0.076, "cells": 112, "mean_from_the_stack_with_no_layer": 0.129}, "r2SCAN": {"vacuum_step_hafnia_less_silica_eV": -0.792, "slab_gap_eV": 2.643, "highest_filled_state_shares": {"O": 0.96, "Si": 0.0, "Hf": 0.03, "Sn": 0.0, "Nb": 0.0}, "lowest_empty_state_shares": {"O": 0.55, "Si": 0.01, "Hf": 0.07, "Sn": 0.28, "Nb": 0.09}, "threshold_shift_V": -0.797, "largest_force_left_eV_per_angstrom": 0.085, "dopants": {"Nb": {"effective_coordination_number": 3.96, "oxygen_bond_angstrom": 1.883, "share_of_its_oxygens_on_Si": 0.0, "share_of_its_oxygens_on_Hf": 0.75}, "Sn": {"effective_coordination_number": 4.88, "oxygen_bond_angstrom": 2.023, "share_of_its_oxygens_on_Si": 0.19, "share_of_its_oxygens_on_Hf": 0.77}}, "Si_O_Si_bridges": 43, "oxygens_on_one_Si": 10, "O_O_bonds": 0}, "structure_from_the_learned_potentials": {"cell_angstrom": [10.5, 10.5, 29.0], "elements": "O Si O O Si O O O O O O O Si Si O O Si Si O O Si O O O O O O Si Si O Si Si O Si Si Si O Si O O O Si Si O O O O O Si Si O O Si Si O O O O O O Si O O O O Si O O O O Si O O O O Hf O O Hf O O O O O O O Hf O O O O O O Hf O O O O Hf O O O Hf Hf O O Hf Hf O O O O O O O O Hf O Hf O Hf Hf O Hf O Hf O Hf O Hf Hf O Hf O O Hf O Hf Hf O O Hf O Hf Sn Sn O O O O O O Nb Sn O Sn O O O Sn Sn O O Nb O O O O O", "tags": "1110101000100111000001001001111110110001010111110001001000010100101100101222221122111122212121221122121111222111111212221222212121112121222112111111111111111111111111111", "positions_angstrom": [[3.39, 5.327, 10.33], [10.498, 8.162, 14.235], [9.299, 10.416, 11.47], [10.174, 3.996, 5.169], [4.725, 1.997, 10.994], [6.128, 1.006, 5.647], [5.778, 1.073, 10.229], [4.032, 7.667, 8.27], [0.287, 7.834, 7.485], [8.171, 8.088, 7.835], [3.408, 1.183, 11.43], [9.475, 1.37, 5.56], [5.433, 10.312, 6.541], [3.244, 4.0, 9.431], [9.923, 8.563, 9.845], [7.903, 4.081, 16.593], [9.619, 8.668, 8.235], [2.504, 10.096, 6.803], [2.319, 4.42, 5.548], [2.261, 8.677, 6.001], [0.765, 8.012, 5.941], [6.846, 6.946, 9.918], [1.303, 0.606, 6.43], [10.314, 9.224, 5.33], [7.879, 7.426, 12.307], [5.412, 8.695, 6.224], [7.575, 3.194, 5.471], [2.211, 6.172, 11.062], [2.87, 10.161, 11.536], [4.453, 3.071, 9.846], [6.609, 6.787, 11.509], [8.882, 1.415, 11.002], [9.934, 4.251, 9.794], [4.936, 7.294, 6.966], [5.919, 4.125, 12.962], [0.588, 3.637, 10.688], [6.409, 2.52, 7.774], [6.594, 1.3, 8.835], [6.242, 6.45, 7.413], [1.857, 3.209, 9.766], [8.523, 5.543, 8.393], [10.41, 9.276, 11.244], [10.264, 0.127, 6.214], [8.139, 1.414, 9.517], [1.092, 5.004, 11.471], [3.063, 9.674, 13.051], [6.343, 5.211, 11.858], [5.418, 7.588, 12.284], [9.132, 2.937, 5.878], [0.816, 5.0, 5.801], [6.099, 10.469, 8.024], [1.967, 7.383, 9.931], [6.217, 2.586, 6.148], [9.75, 4.507, 8.267], [2.646, 6.834, 12.437], [9.269, 3.171, 7.482], [0.504, 5.069, 7.4], [4.152, 6.164, 6.09], [0.719, 6.55, 5.237], [3.733, 9.186, 10.538], [3.755, 4.588, 6.32], [4.691, 4.555, 13.994], [2.544, 9.824, 8.395], [3.454, 4.271, 7.884], [0.055, 8.335, 12.61], [7.463, 6.754, 8.406], [1.326, 10.041, 11.06], [5.264, 2.784, 12.301], [3.888, 0.28, 6.4], [4.923, 3.544, 5.822], [3.025, 8.477, 9.256], [9.679, 10.195, 7.677], [4.384, 0.631, 20.212], [2.791, 2.658, 21.811], [0.066, 2.649, 22.005], [4.196, 7.899, 22.301], [2.824, 0.901, 23.762], [8.075, 0.901, 23.762], [9.298, 0.136, 16.165], [5.74, 2.874, 18.817], [0.059, 6.146, 22.01], [8.069, 4.4, 23.776], [5.211, 3.84, 16.423], [2.166, 7.44, 17.59], [1.9, 10.018, 18.418], [8.957, 2.368, 18.425], [9.442, 4.396, 22.301], [2.819, 4.398, 23.771], [0.385, 0.894, 23.82], [2.862, 4.724, 16.784], [2.783, 6.144, 21.814], [7.16, 3.706, 13.925], [8.033, 6.144, 21.815], [2.605, 6.784, 19.63], [8.042, 2.66, 21.815], [0.066, 9.644, 22.002], [2.196, 2.68, 14.664], [6.792, 7.971, 19.34], [1.533, 2.649, 23.393], [8.072, 7.897, 23.766], [1.492, 8.137, 20.26], [5.631, 7.904, 23.831], [0.465, 2.8, 15.606], [5.079, 10.355, 16.051], [4.029, 1.628, 16.871], [9.536, 6.282, 17.267], [4.195, 4.4, 22.3], [6.784, 2.652, 23.398], [5.312, 9.648, 22.009], [9.857, 4.255, 20.193], [10.434, 0.911, 20.03], [7.971, 10.176, 14.446], [4.989, 5.938, 17.929], [7.256, 0.707, 16.791], [4.356, 7.839, 20.163], [0.381, 7.897, 23.826], [3.882, 7.934, 13.485], [5.635, 0.9, 23.823], [9.447, 7.895, 22.298], [5.628, 4.4, 23.83], [1.173, 5.759, 16.82], [4.201, 0.902, 22.297], [2.82, 7.897, 23.768], [6.779, 6.149, 23.401], [5.316, 2.653, 22.008], [0.293, 2.777, 19.243], [5.309, 6.152, 22.015], [5.804, 9.557, 19.852], [2.79, 9.647, 21.812], [0.199, 9.466, 19.578], [5.958, 6.248, 19.7], [0.164, 9.636, 14.958], [1.532, 9.644, 23.393], [2.451, 2.632, 18.913], [8.042, 9.647, 21.814], [1.566, 9.091, 16.575], [0.378, 4.396, 23.827], [9.452, 0.896, 22.296], [6.782, 9.649, 23.395], [3.22, 9.778, 15.818], [7.573, 5.347, 19.174], [1.528, 6.144, 23.397], [6.88, 6.427, 15.234], [4.071, 3.889, 18.272], [9.419, 6.028, 19.341], [7.316, 8.248, 14.015], [10.049, 9.326, 17.597], [7.21, 0.481, 19.572], [10.307, 4.814, 15.158], [5.5, 1.4, 14.665], [9.072, 7.526, 14.719], [0.472, 3.724, 17.371], [8.599, 5.446, 15.815], [5.061, 5.758, 15.902], [1.01, 5.695, 18.92], [4.079, 2.84, 15.105], [7.786, 1.855, 12.083], [9.455, 7.873, 20.087], [0.465, 1.113, 16.666], [3.331, 0.818, 18.603], [7.467, 1.699, 13.992], [4.095, 4.935, 20.002], [9.215, 1.91, 14.976], [7.231, 1.843, 18.364], [10.282, 2.327, 11.257], [4.956, 9.93, 18.022], [1.079, 7.39, 15.213], [5.579, 8.905, 14.702], [3.769, 6.963, 15.185]]}, "structure_after_r2SCAN": {"cell_angstrom": [10.5, 10.5, 29.0], "elements": "O Si O O Si O O O O O O O Si Si O O Si Si O O Si O O O O O O Si Si O Si Si O Si Si Si O Si O O O Si Si O O O O O Si Si O O Si Si O O O O O O Si O O O O Si O O O O Si O O O O Hf O O Hf O O O O O O O Hf O O O O O O Hf O O O O Hf O O O Hf Hf O O Hf Hf O O O O O O O O Hf O Hf O Hf Hf O Hf O Hf O Hf O Hf Hf O Hf O O Hf O Hf Hf O O Hf O Hf Sn Sn O O O O O O Nb Sn O Sn O O O Sn Sn O O Nb O O O O O", "tags": "1110101000100111000001001001111110110001010111110001001000010100101100101222221122111122212121221122121111222111111212221222212121112121222112111111111111111111111111111", "positions_angstrom": [[3.388, 5.315, 10.336], [10.702, 8.238, 14.068], [9.347, 10.448, 11.437], [10.174, 3.996, 5.169], [4.797, 2.068, 10.998], [6.128, 1.006, 5.647], [5.8, 1.085, 10.24], [4.032, 7.667, 8.27], [0.287, 7.834, 7.485], [8.171, 8.088, 7.835], [3.511, 1.247, 11.515], [9.475, 1.37, 5.56], [5.433, 10.312, 6.541], [3.24, 3.995, 9.427], [9.968, 8.588, 9.819], [8.245, 4.207, 16.539], [9.619, 8.668, 8.235], [2.504, 10.096, 6.803], [2.319, 4.42, 5.548], [2.261, 8.677, 6.001], [0.765, 8.012, 5.941], [6.867, 7.038, 9.875], [1.303, 0.606, 6.43], [10.314, 9.224, 5.33], [7.854, 7.745, 12.203], [5.412, 8.695, 6.224], [7.575, 3.194, 5.471], [2.227, 6.171, 11.08], [2.904, 10.246, 11.495], [4.452, 3.051, 9.796], [6.682, 6.903, 11.458], [8.878, 1.44, 11.02], [9.949, 4.273, 9.791], [4.936, 7.294, 6.966], [6.162, 4.25, 12.865], [0.59, 3.654, 10.695], [6.409, 2.52, 7.774], [6.594, 1.3, 8.835], [6.242, 6.45, 7.413], [1.852, 3.21, 9.772], [8.523, 5.543, 8.393], [10.49, 9.364, 11.15], [10.264, 0.127, 6.214], [8.135, 1.446, 9.534], [1.095, 5.012, 11.479], [3.009, 9.669, 12.984], [6.723, 5.312, 11.813], [5.333, 7.473, 12.105], [9.132, 2.937, 5.878], [0.816, 5.0, 5.801], [6.099, 10.469, 8.024], [2.007, 7.414, 9.975], [6.217, 2.586, 6.148], [9.75, 4.507, 8.267], [2.644, 6.798, 12.475], [9.269, 3.171, 7.482], [0.504, 5.069, 7.4], [4.152, 6.164, 6.09], [0.719, 6.55, 5.237], [3.769, 9.257, 10.512], [3.755, 4.588, 6.32], [4.955, 4.791, 13.873], [2.544, 9.824, 8.395], [3.454, 4.271, 7.884], [0.2, 8.39, 12.459], [7.463, 6.754, 8.406], [1.374, 10.189, 10.955], [5.39, 2.996, 12.18], [3.888, 0.28, 6.4], [4.923, 3.544, 5.822], [3.05, 8.497, 9.263], [9.679, 10.195, 7.677], [4.714, 1.004, 19.906], [3.037, 3.01, 21.506], [0.311, 3.001, 21.701], [4.441, 8.251, 21.996], [3.069, 1.253, 23.457], [8.321, 1.253, 23.458], [9.583, 0.386, 16.039], [6.206, 3.349, 18.68], [0.305, 6.498, 21.705], [8.315, 4.752, 23.472], [5.616, 3.998, 16.261], [2.376, 7.65, 17.36], [2.203, 10.217, 18.193], [9.49, 2.42, 17.985], [9.688, 4.748, 21.997], [3.065, 4.75, 23.467], [0.63, 1.246, 23.516], [3.296, 4.864, 16.488], [3.028, 6.496, 21.509], [7.362, 3.813, 13.875], [8.278, 6.496, 21.511], [2.944, 7.043, 19.358], [8.288, 3.012, 21.511], [0.312, 9.996, 21.697], [2.504, 2.932, 14.355], [7.086, 8.344, 19.116], [1.779, 3.001, 23.089], [8.318, 8.249, 23.462], [1.767, 8.34, 20.015], [5.876, 8.256, 23.526], [0.791, 2.922, 15.305], [5.232, 10.518, 15.772], [4.296, 1.856, 16.668], [9.97, 6.455, 17.016], [4.441, 4.752, 21.996], [7.03, 3.004, 23.093], [5.557, 10.0, 21.704], [10.04, 4.54, 19.861], [10.865, 1.26, 19.792], [8.153, 10.232, 14.538], [5.257, 6.192, 17.758], [7.499, 1.331, 16.321], [4.642, 8.148, 19.874], [0.626, 8.249, 23.521], [3.936, 7.971, 13.369], [5.881, 1.252, 23.519], [9.693, 8.247, 21.993], [5.874, 4.752, 23.525], [1.577, 5.927, 16.551], [4.447, 1.254, 21.992], [3.066, 8.249, 23.464], [7.025, 6.501, 23.096], [5.562, 3.005, 21.704], [0.67, 3.117, 18.994], [5.554, 6.504, 21.71], [6.199, 9.995, 19.571], [3.035, 9.999, 21.508], [0.563, 9.78, 19.414], [6.292, 6.612, 19.482], [0.267, 9.706, 14.802], [1.778, 9.996, 23.089], [2.795, 2.874, 18.693], [8.287, 9.999, 21.509], [1.742, 9.328, 16.349], [0.624, 4.748, 23.523], [9.698, 1.248, 21.991], [7.028, 10.001, 23.091], [3.399, 9.994, 15.603], [7.912, 5.812, 18.793], [1.774, 6.496, 23.093], [7.15, 6.583, 15.175], [4.446, 4.11, 18.131], [9.787, 6.355, 19.075], [7.536, 8.373, 14.018], [10.305, 9.621, 17.461], [7.481, 0.922, 18.998], [10.509, 4.926, 14.885], [5.59, 1.56, 14.424], [9.31, 7.523, 14.526], [0.899, 3.879, 17.039], [8.915, 5.577, 15.666], [5.315, 5.92, 15.756], [1.434, 5.757, 18.674], [4.32, 3.101, 14.993], [7.794, 1.802, 12.141], [9.744, 8.199, 19.807], [0.946, 1.164, 16.238], [3.594, 1.04, 18.344], [7.631, 1.826, 14.083], [4.38, 5.222, 19.799], [9.541, 2.046, 14.723], [7.64, 2.419, 17.907], [10.263, 2.372, 11.284], [5.258, 10.16, 17.746], [1.354, 7.54, 14.995], [5.724, 9.032, 14.45], [3.979, 7.132, 15.131]]}, "run_times": ["melt and quench of 2 cells with the learned potential PET-MAD, 64 runs (169 atoms): 3,264 to 5,570 s each on 4 vCPUs (AMD EPYC, Intel Xeon).", "r²SCAN relaxation, 126 runs (169 atoms): 157 to 1,310 s each on 16 vCPUs (AMD EPYC, Intel Xeon).", "HSE06 single point, 3 runs (169 atoms): 434 to 859 s each on 16 vCPUs (AMD EPYC, Intel Xeon)."]}